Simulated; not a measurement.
{"material": "amorphous Sb₄₇Ge₁₅Te₃₈", "nominal_atomic_percent": {"Ge": 15.0, "Sb": 47.0, "Te": 38.0}, "how_its_cells_were_made": "A learned potential (a NEP) cooled 6 melts of about 100 atoms (starting temperature 1200 K) at 0.7 to 6.3 K/ps, under 0.3 GPa, and another, PET-MAD, annealed them. VASP, in r²SCAN+rVV10 without spin, then relaxed each glass's atoms and volume at 0 K. The melts were cooled under a load, which was chosen to bring six trial glasses near their measured densities. So fast a quench leaves more disorder than a real glass has, and the composition may really crystallise or unmix.", "cell": "Number 2 of 6. One cell's values scatter about the glass's.", "atoms_in_the_cell": {"Ge": 15, "Sb": 48, "Te": 39}, "structure": {"method": "A learned potential's quench, last relaxed in r²SCAN+rVV10 by our DFT code.", "cubic_cell_side_angstrom": 14.966, "positions_angstrom": {"Ge": [[6.96, 10.66, 13.12], [0.63, 0.46, 12.2], [0.61, 10.61, 12.6], [1.36, 8.21, 7.76], [9.29, 11.38, 9.47], [7.1, 3.54, 12.79], [6.53, 1.06, 5.21], [9.84, 13.81, 3.12], [7.54, 9.02, 1.06], [13.02, 9.03, 14.84], [7.53, 8.76, 3.55], [5.09, 8.34, 3.42], [2.89, 5.59, 0.22], [6.44, 13.93, 6.69], [13.99, 9.06, 11.26]], "Sb": [[8.67, 6.38, 4.03], [7.37, 7.94, 12.09], [11.35, 13.47, 7.15], [10.39, 7.15, 6.28], [3.38, 13.6, 9.62], [7.47, 0.21, 2.81], [8.64, 2.65, 1.71], [8.93, 1.77, 13.69], [4.85, 2.53, 11.59], [3.33, 10.77, 9.07], [10.26, 11.17, 3.24], [8.39, 3.03, 5.27], [11.33, 4.58, 7.24], [3.44, 1.84, 7.67], [1.35, 1.37, 1.36], [12.66, 9.45, 8.94], [6.81, 10.12, 6.1], [6.91, 5.04, 0.06], [13.29, 0.6, 4.05], [0.75, 9.2, 0.03], [13.03, 11.59, 4.17], [6.62, 13.75, 11.07], [0.21, 1.32, 8.41], [8.2, 7.81, 7.96], [1.82, 6.03, 4.91], [0.74, 8.17, 3.25], [14.74, 4.96, 9.22], [10.63, 0.48, 5.13], [4.85, 6.33, 13.55], [3.18, 9.83, 11.8], [3.26, 2.95, 14.84], [11.93, 5.31, 9.95], [13.9, 3.13, 5.25], [5.22, 3.5, 1.91], [6.89, 5.35, 8.72], [0.88, 3.82, 3.26], [3.52, 5.08, 10.76], [3.84, 5.99, 2.7], [0.58, 13.89, 10.0], [11.47, 1.97, 2.01], [13.22, 3.01, 14.96], [13.84, 5.32, 1.72], [2.95, 0.02, 3.52], [4.18, 2.34, 4.83], [14.29, 12.58, 14.18], [13.1, 8.68, 4.32], [1.95, 10.51, 4.46], [12.09, 2.63, 11.16]], "Te": [[11.02, 4.18, 13.63], [13.12, 14.74, 12.79], [10.03, 11.0, 6.05], [5.97, 1.76, 9.04], [0.84, 3.03, 11.85], [8.88, 12.3, 11.99], [6.47, 5.27, 5.45], [7.55, 11.58, 0.58], [6.14, 10.93, 8.98], [9.82, 0.85, 11.04], [3.91, 10.5, 2.43], [9.62, 8.58, 10.31], [3.19, 4.68, 7.95], [12.39, 1.15, 8.56], [9.0, 3.21, 8.05], [6.48, 0.11, 13.57], [4.7, 12.1, 12.78], [11.1, 14.35, 0.91], [8.43, 5.24, 11.25], [12.55, 7.44, 12.77], [14.91, 10.51, 7.62], [0.3, 11.93, 2.42], [11.91, 11.96, 9.94], [5.01, 7.39, 9.89], [12.0, 4.71, 3.87], [0.93, 7.38, 10.39], [6.23, 12.41, 4.54], [9.24, 7.91, 14.37], [0.68, 6.43, 14.1], [0.32, 14.69, 6.05], [4.29, 8.55, 5.92], [5.11, 8.84, 14.78], [11.68, 8.01, 1.9], [14.29, 6.55, 6.86], [11.8, 11.19, 14.11], [3.71, 13.63, 6.83], [2.13, 14.43, 14.16], [4.98, 14.66, 1.55], [8.87, 14.24, 8.37]]}}, "density": {"method": "The volume that VASP's r²SCAN+rVV10 gave after the learned potential's quench.", "known_error": "It was about 4% under the measured density in 32 chalcogenide glasses and films.", "g_per_cm3": 5.9}, "thermal_conductivity": {"method": "Calculated by the harmonic theory of Allen and Feldman, in r²SCAN+rVV10 without spin, by our plane-wave PAW DFT code. That relaxed the cell's atoms again at its volume, to 0.003 eV/Å, and found its force constants by perturbation theory, at 300 eV and Γ. They were interpolated to 4×4×4 wavevectors. The long-ranged forces of the Born charges are left out in this cell, where the filled and empty levels at that k-point, which may be a defect's, lie within 0.5 eV, and the levels there are smeared by 0.05 eV. A mode's diffusivity sums its couplings to the others by the heat flux, and we gave that sum's delta function a Gaussian's standard deviation of 0.28 meV, which is four spacings of the lower half of the modes. The modes have Bose–Einstein statistics, and the structure is frozen at every temperature. Anharmonicity, the long free paths of sound waves, any electrons' heat and a film's interfaces are left out.", "known_error": "It usually reads low, and it failed its check on changes. For about 35 chalcogenide glasses and films at room temperature, it gave a median of about 0.75 of the measured value, and 0.6 to 1.15 for eight in ten. Most bulk selenides read about 0.7, as did Ge₂Sb₂Te₅, the best-measured film, while one laboratory's films and two Te-rich glasses mostly read high. It followed the changes among bulk Ge–Ga–Se glasses, but among like tellurides it did worse than assuming none. Other temperatures are unchecked, and many such glasses soften or crystallise below 600 K.", "cautions": ["Some of these results are doubtful; see the notes after them."], "at_300_k_w_per_m_k": 0.158, "along_x_y_and_z_at_300_k_w_per_m_k": [0.144, 0.146, 0.183], "by_temperature_w_per_m_k": {"100 K": 0.149, "150 K": 0.154, "200 K": 0.156, "250 K": 0.157, "300 K": 0.158, "400 K": 0.158, "500 K": 0.158, "600 K": 0.159}, "notes_on_the_results": {"cautions": ["In this cell, some interpolated modes away from Γ are imaginary, and are left out."]}}, "notes_on_the_results": {"remarks": ["3 of the 6 melts showed Bragg peaks at first, and ended amorphous only when cooled again, faster."]}, "run_times": ["r²SCAN+rVV10 relaxation, perturbation theory and Allen–Feldman sums in our DFT code (102 atoms): 3,030 s on 16 vCPUs (AMD EPYC)."]}